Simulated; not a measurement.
{"formula": "Ca2HfSnO6", "space_group": "P2_1/c", "property": "spin–orbit splittings at the band edges", "method": {"name": "r²SCAN with spin–orbit coupling", "program": "dft", "known_error": "In our tests on 11 semiconductors with no atom heavier than tellurium, r²SCAN's split-off energies were typically 5% under the measured ones (in Carrier and Wei, arXiv:cond-mat/0403409), while its gaps are usually too narrow, and its spin splittings have had only one test against measurement (Sakano et al., arXiv:1205.3005)."}, "notes": ["The bands, and so the gap, were made self-consistent with spin–orbit coupling, with no atom moved.", "The crystal has an inversion, which with time reversal keeps every level twofold, so no band's spins are split.", "Coordinates of k are in the reciprocal axes of the conventional cell.", "The remaining notes are on the crystal's structure and ground state.", "The gap in r²SCAN is typically 20 to 30% too narrow, by our tests."], "structure": {"cell": {"a": 5.535, "b": 5.707, "c": 9.663, "beta": 124.79}, "sites": [["Ca", "4e", 0.2644, 0.051, 0.751], ["Hf", "2a", 0, 0, 0], ["Sn", "2d", 0.5, 0, 0.5], ["O", "4e", 0.1489, 0.0371, 0.2511], ["O", "4e", 0.2548, 0.7017, 0.0545], ["O", "4e", 0.3551, 0.2023, 0.053]], "relaxed_in": "r²SCAN", "starting_structure": "a calculated one from the Alexandria database"}, "values": {"r²SCAN_gap_without_the_coupling_eV": 5.1, "r²SCAN_gap_with_the_coupling_eV": 5.08, "valence_top_at": "zone-boundary point k = (0.5, 0, 0)", "conduction_bottom_at": "Γ", "valence_spin_splitting_meV": 0, "valence_spin_splitting_coefficient_α_eV_Å": 0, "conduction_spin_splitting_meV": 0, "conduction_spin_splitting_coefficient_α_eV_Å": 0}, "ground_state": {"method": "r²SCAN", "program": "dft", "energy_above_hull_meV_per_atom": 0, "magnetic_order": "none"}, "notes_on_the_results": {"notes": ["Without the coupling, neither edge is a threefold level that lies clear of the other bands, so no split-off energy is given."]}, "run_times": {"this_property": ["r²SCAN+SOC single point with band energies (20 atoms, 36 k-points, with a search for the band edges over many further k-points): 27 s on 16 vCPUs (AMD EPYC)."]}}